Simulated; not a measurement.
{"formula": "HfTeO5", "space_group": "C2/c", "property": "electronic permittivity and Born charges", "method": {"name": "HSE06 perturbation theory, with the ions held, on the structure from r²SCAN", "program": "dft", "known_error": "In our tests of HSE06 on 19 crystals without moments, the electronic permittivity was typically 2% from the measured one, and at worst 35% too low."}, "notes": ["The indices and the reflectance, at normal incidence, hold well below the gap and above the vibrations, and the polarisability is by Clausius and Mossotti's relation. A single permittivity is a mean over directions, and the single index and the reflectance follow from the mean electronic permittivity. The principal indices are listed lowest first, and the birefringence is their spread.", "Tensors have x along a and y in the plane of a and b, and a Born tensor is that of the atom at its site's listed position, with a row for each direction of the field. An element's sites are numbered in the structure's order.", "The structure's stability wasn't tested in HSE06.", "The values leave out spin–orbit coupling.", "The remaining notes are on the crystal's structure and ground state.", "The gap in r²SCAN is typically 20 to 30% too narrow, by our tests."], "structure": {"cell": {"a": 8.514, "b": 6.193, "c": 7.339, "beta": 115.41}, "sites": [["Hf", "4e", 0, 0.4636, 0.25], ["Te", "4a", 0, 0, 0], ["O", "4e", 0, 0.1047, 0.25], ["O", "8f", 0.0122, 0.3045, 0.966], ["O", "8f", 0.2409, 0.023, 0.6256]], "relaxed_in": "r²SCAN", "starting_structure": "a calculated one from the Alexandria database"}, "values": {"electronic_permittivity": 3.9, "refractive_index": 1.98, "principal_refractive_indices": [1.917, 1.967, 2.041], "birefringence": 0.124, "reflectance_below_the_gap": 0.107, "electronic_polarisability_Å3_per_formula_unit": 10.3, "electronic_permittivity_tensor": [[4.07, 0, 0.19], [0, 3.87, 0], [0.19, 0, 3.77]], "born_charges_e": [{"site": "Hf", "mean": 5.53, "tensor": [[6.23, 0, 0.51], [0, 5.11, 0], [0.63, 0, 5.27]]}, {"site": "Te", "mean": 6.04, "tensor": [[6.22, -0.49, 0.25], [-0.1, 5.95, 0.32], [0.15, 0.55, 5.96]]}, {"site": "O1", "mean": -2.34, "tensor": [[-1.7, 0, 0.74], [0, -2.35, 0], [0.76, 0, -2.96]]}, {"site": "O2", "mean": -2.29, "tensor": [[-1.54, -0.28, 0.46], [-0.16, -3.01, 0.41], [0.46, 0.52, -2.31]]}, {"site": "O3", "mean": -2.33, "tensor": [[-3.83, -0.21, -1.22], [-0.03, -1.34, -0.02], [-1.23, -0.07, -1.83]]}]}, "ground_state": {"method": "r²SCAN", "program": "dft", "energy_above_hull_meV_per_atom": 0, "magnetic_order": "none"}, "run_times": {"this_property": ["HSE06 single point (14 atoms, 30 k-points): 15 s on 16 vCPUs (AMD EPYC).", "HSE06 DFPT permittivity and Born charges with their ground state (14 atoms, 30 k-points, further k-points of its own for the field's response): 74 s on 16 vCPUs (AMD EPYC).", "Together these used 24 vCPU-minutes."]}}